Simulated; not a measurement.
{"formula": "Al2V4O9", "space_group": "C2/c", "property": "a calculation that gave no result", "of": {"calculation": "the dielectric response"}, "method": {"name": "the dielectric response, for the crystal as relaxed in r²SCAN+U (U = 1 eV on V)", "program": "dft"}, "notes": ["Perturbation theory here doesn't take r²SCAN+U with spin. So this calculation moves atoms for the vibrations and the Born charges, and takes the electronic permittivity from HSE06, or failing that from PBEsol. It also repeats the whole in PBEsol, for comparison.", "The remaining notes are on the crystal's structure and ground state.", "In our tests on oxides, the gap in r²SCAN with a U missed measured ones by 0.5 eV on average, and was about as often too wide as too narrow.", "r²SCAN+U can choose the wrong magnetic order, or give one to a crystal that really has none.", "With a U, an order of the d orbitals can distort a crystal far more than it really does."], "caution": "The crystal's structure or ground state is in some doubt; see the notes after the results.", "structure": {"cell": {"a": 8.612, "b": 4.951, "c": 13.522, "beta": 90.79}, "sites": [["Al", "8f", 0.001, 0.0047, 0.1504], ["V", "8f", 0.1643, 0.5, 0.0169], ["V", "8f", 0.165, 0.4909, 0.8139], ["O", "4e", 0, 0.2917, 0.25], ["O", "8f", 0.0098, 0.3272, 0.914], ["O", "8f", 0.1467, 0.1419, 0.7525], ["O", "8f", 0.1605, 0.1953, 0.4141], ["O", "8f", 0.1735, 0.1471, 0.0859]], "relaxed_in": "r²SCAN+U (U = 1 eV on V)", "starting_structure": "a calculated one from the Alexandria database"}, "ground_state": {"method": "r²SCAN+U", "program": "dft", "energy_above_hull_meV_per_atom": 30, "magnetic_order": "antiferromagnetic", "kind_of_order_is_decided_in_this_method": false}, "notes_on_the_results": {"notes": ["It was stopped before it finished.", "The remaining notes are on the crystal's structure and ground state.", "The crystal's relaxation began in space group P-3c1 with 30 atoms in the primitive cell, and didn't keep that symmetry.", "The magnetic order is undecided, since the states that were compared may fill their orbitals differently.", "In rougher runs, whose k-points may differ, another magnetic order lies only 2.2 meV per V above the one that is given, and has a gap in r²SCAN+U that is about 0.5 eV wider.", "Against the structure on which the magnetic orders were first compared, the lowest one's relaxation shifts atoms by up to 0.05 Å."]}, "run_times": {"this_calculation": ["r²SCAN+U finite-difference Γ-point phonons with their ground state, unfinished (60 atoms, 40 k-points, spin-polarised): 6.2 h on 16 vCPUs (AMD EPYC)."]}}